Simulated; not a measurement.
{"formula": "URu2Si2", "space_group": "I4/mmm", "property": "the optical frequencies, with the atoms that move in each", "method": {"name": "lattice dynamics at Γ, starting from the crystal as relaxed in PBEsol", "program": "our DFT code", "run_in": "PBEsol", "as_run": ["Our DFT code calculated the vibrations at Γ by perturbation theory in PBEsol, for the relaxed crystal, in its magnetic order and averaged over that order's domains."], "in_general": "The harmonic frequencies at the zone centre of the primitive cell are calculated in the ground state's own method and magnetic order, for a metal or an insulator. They leave out the longitudinal shift, anharmonicity and the rest of the zone, so they can't show that a crystal is stable. Against 15 or more crystals' measurements, r²SCAN's and HSE06's highest frequency was typically 2 or 3% off, more if soft. Our DFT code gives the force constants, or VASP the forces on displaced atoms, from which our own scripts take them. The scripts impose the crystal's symmetry and the acoustic sum rule, and find the modes."}, "notes": ["Our DFT code calculated the vibrations at Γ by perturbation theory in PBEsol, for the relaxed crystal, in its magnetic order and averaged over that order's domains."], "values": {"lowest_optical_vibration_at_Γ_in_cm⁻¹": 97, "highest_vibration_at_Γ_without_the_longitudinal_shift_in_cm⁻¹": 465}, "structure": {"cell": {"a": 4.101, "c": 9.474}, "sites": [["U", "2a", 0, 0, 0], ["Ru", "4d", 0, 0.5, 0.25], ["Si", "4e", 0, 0, 0.3742]], "relaxed_in": "PBEsol", "starting_structure": "a measured one from the Crystallography Open Database"}, "notes_on_the_results": {"notes": ["Optical vibrations at Γ in cm⁻¹, each with the element that has the largest share of its kinetic energy: 97 (52% U), 110 (×2, 52% U), 156 (100% Ru), 207 (×2, 74% Ru), 339 (82% Si), 378 (×2, 83% Si), 393 (×2, 74% Si), 465 (100% Si).", "Each element's frequency in cm⁻¹, if one of its atoms moved in every primitive cell, all in step, with the other atoms held, as a root mean square over sites and directions: U 80, Ru 204 and Si 365. The root mean square of all the frequencies at Γ, with the three acoustic ones as zero, is 267 cm⁻¹."]}, "run_times": {"this_calculation": ["Our DFT code, PBEsol DFPT Γ-point phonons with their ground state (10 atoms, 576 k-points, spin-polarised): 15 min on 16 vCPUs (AMD EPYC)."]}}